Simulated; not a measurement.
{"material": "HfGeTe", "space_group": "P4/nmm (129)", "method": "Plane-wave PAW DFT in our DFT code, on a perfect, fully ordered crystal, which may really be disordered, or stable only at another pressure or temperature. The main method, r²SCAN, relaxed it at 0 K within its space group, and searched its primitive cell for a lower electronic or magnetic state. Its Fermi surface is in r²SCAN, PBEsol, LAK (the meta-GGA of Lebeda, Aschebrock and Kümmel), HSE06 and r²SCAN with spin–orbit coupling, all from that structure and any moments, with no further search. Spin–orbit coupling is left out unless it's named. The interpolated bands were cut into sheets at a row of energies, for a thermal mean at 295 K, and Chambers's formula was summed over the electrons' semiclassical orbits on them, without magnetic breakdown. Except in any section on phonons, the scattering isn't calculated. Every state is assumed to have either the same mean free path λ or the same relaxation time, whose size then cancels from the weak-field Hall coefficient. In r²SCAN with spin–orbit coupling the sheets are the program's coarser ones, since the run with the usual ones failed. The Hall tensors for assumed scattering in r²SCAN, PBEsol, LAK, HSE06 and r²SCAN with spin–orbit coupling, at 295 and 0 K, and any bands' parts of them, come instead from further runs, in which our own code summed the weak-field limit of Chambers's formula over the sheets' triangles, with no orbits. Those sheets were cut at the usual accuracy.", "definitions": "The Hall tensor R is that of E = (R B) × J, and is negative for electrons. Its mean is a third of its trace. The Hall density is 1/|eR|, from that mean, and counts the carriers only for a single round pocket. ρλ is the resistivity times an equal path, and its mean is that of the mean conductivity. The Hall mobility is the size of the mean R over the mean resistivity, so in an anisotropic metal it mixes directions. It's left out where the anisotropy is extreme, or puts it above the mobility for every choice of axes. The ballistic conductance is per area of the named plane. x lies along a, y in the plane of a and b, and z at right angles to both.", "tests": "Our tests, as shares of a Hall tensor's largest component (or of 0.5e-10 m³/C, if that is more), for assumed scattering: in the main method, finer meshes and sheets moved about 4,000 metals' tensors at 0 K by a median 0.3%, about one in 100 by over 10%, and the worst by 56%. Our own sum over the triangles stands in for the orbits where the usual sheets failed, where ρλ differs over tenfold between directions, or where the tensors at 0 and 295 K lie very far apart. In PBEsol, VASP with BoltzTraP2 repeated 131 cells of up to 8 atoms within a median 2.5% for equal paths and 5% for equal times, though a tenth were over about 20% off, and the worst 73%. The finer settings moved the mean transverse magnetoresistance at 100 T nm by a median 0.3% of itself and up to 20%, where it's over 0.001%. HSE06's k-mesh is twice as coarse as the others', and neither it nor the phonons' meshes were tested.", "lab_check": "Our Hall coefficients missed their lab check, which was fixed beforehand for equal paths. In 15 nonmagnetic compounds at room temperature, two of them silicides and none an aluminide, the main method's differed from the measured ones by a median 59%, with one sign wrong, and 5 of 14 elements' signs were wrong too. For equal times the compounds' differed by 57%, with no sign wrong. With the phonons' own scattering they differed by 39%, with no sign wrong, in the 14 that gave a value. Most of the measurements are of films or were read off figures, and three doubtful ones were left out. Other studies of three of our worst misses, which we looked for only afterwards, differ from those used by up to tenfold and lie nearer to ours, so these figures may overstate our errors up to twofold.", "doubts": ["Some of these results are doubtful; see the notes after them."], "with_the_phonons'_scattering": "Its phonons weren't calculated, so its stability is unchecked too.", "Hall_coefficient_at_295_K_for_assumed_scattering_1e-10_m3_C": {"r²SCAN": {"equal_mean_free_paths": {"field along a": -13.5, "field along c": 0.868, "mean": -8.71}, "equal_relaxation_times": {"field along a": -1.84, "field along c": 1.72, "mean": -0.652}}, "PBEsol": {"equal_mean_free_paths": {"field along a": -14.3, "field along c": 1.09, "mean": -9.2}, "equal_relaxation_times": {"field along a": -3.46, "field along c": 2.57, "mean": -1.45}}, "LAK": {"equal_mean_free_paths": {"field along a": -12.9, "field along c": 0.804, "mean": -8.32}, "equal_relaxation_times": {"field along a": -1.1, "field along c": 1.53, "mean": -0.226}}, "HSE06": {"equal_mean_free_paths": {"field along a": -13.9, "field along c": 0.875, "mean": -8.97}, "equal_relaxation_times": {"field along a": -1.51, "field along c": 1.6, "mean": -0.472}}, "r²SCAN with spin–orbit coupling": {"equal_mean_free_paths": {"field along a": -13.0, "field along c": 0.951, "mean": -8.38}, "equal_relaxation_times": {"field along a": -1.78, "field along c": 2.38, "mean": -0.391}}}, "its_mean_for_equal_paths": {"sign": "All 5 methods with a value have it negative, though they share that assumption.", "range_across_methods_1e-10_m3_C": 0.88, "as_percent_of_their_mean_size": 10.0}, "from_that_mean": {"r²SCAN": {"sign": "as of electrons", "Hall_density_1e22_per_cm3": 0.717, "Hall_density_per_atom": 0.17, "Hall_mobility_for_each_nm_of_path_cm2_V_s": 2.89}, "PBEsol": {"sign": "as of electrons", "Hall_density_1e22_per_cm3": 0.679, "Hall_density_per_atom": 0.161, "Hall_mobility_for_each_nm_of_path_cm2_V_s": 3.04}, "LAK": {"sign": "as of electrons", "Hall_density_1e22_per_cm3": 0.75, "Hall_density_per_atom": 0.178, "Hall_mobility_for_each_nm_of_path_cm2_V_s": 2.76}, "HSE06": {"sign": "as of electrons", "Hall_density_1e22_per_cm3": 0.696, "Hall_density_per_atom": 0.165, "Hall_mobility_for_each_nm_of_path_cm2_V_s": 2.95}, "r²SCAN with spin–orbit coupling": {"sign": "as of electrons", "Hall_density_1e22_per_cm3": 0.745, "Hall_density_per_atom": 0.177, "Hall_mobility_for_each_nm_of_path_cm2_V_s": 2.68}}, "by_band_in_r²SCAN_for_equal_paths": {"about": "The bands near the Fermi level, upwards in energy, but for those with next to no part. Two that a screw axis sticks together on a face of the zone count as one.", "bands": [{"percent_of_the_conductivity": 47.5, "part_of_the_mean_Hall_coefficient_1e-10_m3_C": 11.0}, {"percent_of_the_conductivity": 52.5, "part_of_the_mean_Hall_coefficient_1e-10_m3_C": -19.7}]}, "magnetoresistance": {"about": "The rise of the resistivity in a field, in % and to no finer than 0.001, for equal paths. It depends only on the field times the path. A mean is over fields and currents along x, y and z. These values have no lab check.", "transverse_mean": {"r²SCAN": {"100 T nm": 3.5, "1000 T nm": 110.0}, "PBEsol": {"100 T nm": 3.2, "1000 T nm": 100.0}, "LAK": {"100 T nm": 3.6, "1000 T nm": 110.0}, "HSE06": {"100 T nm": 3.6, "1000 T nm": 110.0}, "r²SCAN with spin–orbit coupling": {"100 T nm": 3.6, "1000 T nm": 99.0}}, "longitudinal_mean": {"r²SCAN": {"100 T nm": 3.1, "1000 T nm": 60.0}, "PBEsol": {"100 T nm": 2.9, "1000 T nm": 63.0}, "LAK": {"100 T nm": 3.1, "1000 T nm": 58.0}, "HSE06": {"100 T nm": 3.1, "1000 T nm": 57.0}, "r²SCAN with spin–orbit coupling": {"100 T nm": 2.8, "1000 T nm": 58.0}}, "in_r²SCAN_at_100_T_nm": {"field along x": {"current along x": 1.0, "current along y": 1.3, "current along z": 5.1}, "field along y": {"current along x": 1.3, "current along y": 1.0, "current along z": 5.1}, "field along z": {"current along x": 4.3, "current along y": 4.3, "current along z": 7.3}}}, "Fermi_surface": {"r²SCAN": {"rho_lambda_1e-16_ohm_m2": {"along a": 20.9, "along c": 252.0, "mean": 30.1}, "mean_speed_1e5_m_s": 8.28, "ballistic_conductance_1e15_S_m2": {"(001)": 0.0605, "(100)": 0.319, "(110)": 0.295, "(101)": 0.301, "(111)": 0.286}}, "PBEsol": {"rho_lambda_1e-16_ohm_m2": {"along a": 21.2, "along c": 211.0, "mean": 30.2}, "mean_speed_1e5_m_s": 7.55, "ballistic_conductance_1e15_S_m2": {"(001)": 0.0669, "(100)": 0.315, "(110)": 0.294, "(101)": 0.298, "(111)": 0.285}}, "LAK": {"rho_lambda_1e-16_ohm_m2": {"along a": 20.9, "along c": 260.0, "mean": 30.1}, "mean_speed_1e5_m_s": 8.51, "ballistic_conductance_1e15_S_m2": {"(001)": 0.0593, "(100)": 0.32, "(110)": 0.296, "(101)": 0.302, "(111)": 0.287}}, "HSE06": {"rho_lambda_1e-16_ohm_m2": {"along a": 21.1, "along c": 259.0, "mean": 30.5}, "mean_speed_1e5_m_s": 9.24, "ballistic_conductance_1e15_S_m2": {"(001)": 0.0587, "(100)": 0.316, "(110)": 0.292, "(101)": 0.298, "(111)": 0.283}}, "r²SCAN with spin–orbit coupling": {"rho_lambda_1e-16_ohm_m2": {"along a": 21.7, "along c": 254.0, "mean": 31.3}, "mean_speed_1e5_m_s": 7.89, "ballistic_conductance_1e15_S_m2": {"(001)": 0.0598, "(100)": 0.304, "(110)": 0.288, "(101)": 0.287, "(111)": 0.279}}}, "at_0_K": {"Hall_coefficient_1e-10_m3_C": {"r²SCAN": {"equal_mean_free_paths": {"field along a": -13.8, "field along c": 0.903, "mean": -8.87}, "equal_relaxation_times": {"field along a": -2.26, "field along c": 1.75, "mean": -0.923}}}, "largest_change_of_a_component_with_finer_meshes_and_sheets_in_r²SCAN": {"equal_mean_free_paths": {"1e-10_m3_C": 0.033, "percent_of_the_largest_component": 0.2}, "equal_relaxation_times": {"1e-10_m3_C": 0.028, "percent_of_the_largest_component": 1.3}}}, "copper_calculated_likewise": {"Hall_coefficient_at_295_K_1e-10_m3_C": {"with_the_phonons'_scattering": {"r²SCAN": -0.399, "PBEsol": -0.389, "RPBE": -0.477}, "equal_mean_free_paths": {"r²SCAN": -0.357, "PBEsol": -0.358, "LAK": -0.35, "HSE06": -0.375}, "equal_relaxation_times": {"r²SCAN": -0.452, "PBEsol": -0.453, "LAK": -0.444, "HSE06": -0.472}}, "transverse_magnetoresistance_at_100_T_nm_percent": {"r²SCAN": 0.027, "PBEsol": 0.027, "LAK": 0.027, "HSE06": 0.028}}, "structure_in_r²SCAN": {"conventional_cell": {"lengths_A": [3.7309, 3.7309, 10.2477], "angles_deg": [90.0, 90.0, 90.0]}, "primitive_vectors_A": [[3.7309, 0.0, 0.0], [0.0, 3.7309, 0.0], [0.0, 0.0, 10.2477]], "fractional_sites": [["Hf", 0.5, 0.0, 0.2073], ["Hf", 0.0, 0.5, 0.7927], ["Ge", 0.0, 0.0, 0.0], ["Ge", 0.5, 0.5, 0.0], ["Te", 0.5, 0.0, 0.6619], ["Te", 0.0, 0.5, 0.3381]]}, "notes_on_the_results": {"doubts": ["In r²SCAN its ρλ differs 12-fold between directions, so a polycrystal's Hall coefficient can lie far from this mean."]}, "run_times": ["r²SCAN relaxation of the crystal, with a search for lower electronic states, in our DFT code (6 atoms): 118 s on 32 vCPUs (Intel Xeon).", "r²SCAN Fermi sheets at 295 K, with their orbits in a magnetic field, in our DFT code (6 atoms): 283 s on 16 vCPUs (Intel Xeon).", "r²SCAN Fermi sheets at 0 K, with their orbits in a magnetic field, in our DFT code, 2 runs (6 atoms): 29 to 38 s each on 16 vCPUs (Intel Xeon).", "PBEsol Fermi sheets at 295 K, with their orbits in a magnetic field, in our DFT code (6 atoms): 288 s on 16 vCPUs (Intel Xeon).", "LAK Fermi sheets at 295 K, with their orbits in a magnetic field, in our DFT code (6 atoms): 412 s on 16 vCPUs (Intel Xeon).", "HSE06 Fermi sheets at 295 K, with their orbits in a magnetic field, in our DFT code (6 atoms): 115 s on 16 vCPUs (AMD EPYC).", "r²SCAN with spin–orbit coupling Fermi sheets at 295 K, with their orbits in a magnetic field, in our DFT code, in which at least one calculation stopped for want of memory: 103 s on 16 vCPUs (Intel Xeon).", "r²SCAN with spin–orbit coupling Fermi sheets at 295 K, with their orbits in a magnetic field, in our DFT code (6 atoms): 113 s on 16 vCPUs (Intel Xeon).", "r²SCAN Fermi sheets at 295 K, for the sum over their triangles, in our DFT code (6 atoms): 108 s on 16 vCPUs (Intel Xeon).", "PBEsol Fermi sheets at 295 K, for the sum over their triangles, in our DFT code (6 atoms): 53 s on 16 vCPUs (AMD EPYC).", "LAK Fermi sheets at 295 K, for the sum over their triangles, in our DFT code (6 atoms): 166 s on 16 vCPUs (Intel Xeon).", "HSE06 Fermi sheets at 295 K, for the sum over their triangles, in our DFT code (6 atoms): 177 s on 16 vCPUs (AMD EPYC).", "r²SCAN with spin–orbit coupling Fermi sheets at 295 K, for the sum over their triangles, in our DFT code (6 atoms): 895 s on 16 vCPUs (Intel Xeon).", "r²SCAN Fermi sheets at 0 K, for the sum over their triangles, in our DFT code (6 atoms): 49 s on 16 vCPUs (Intel Xeon)."]}